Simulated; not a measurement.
{"formula": "Ti2FeRh2CuAl2", "space_group": "P-4m2", "property": "relaxed structure and formation energy", "method": {"name": "r²SCAN", "program": "dft", "known_error": "On magnetic metals in our tests, it missed measured formation enthalpies by 0.08 eV per atom and volumes by 2% on average. Its competing phases and elements may have used any of our builds. Put on one zero, their energies agreed within 0.13 meV per atom in nine of ten, but about one magnetic run in fifty ended in another state."}, "notes": ["A learned potential took the relaxation's first steps, and DFT finished it. No distortion of lower symmetry was looked for, except any that an order of spins or orbitals brings, so the crystal may be unstable against one.", "The hull is built from a list of measured and predicted phases of these elements, in the same method. Most of those were relaxed by a learned potential and then loosely by DFT, which in a few left the potential's cell as it was.", "In our tests the cohesive energies of 22 transition metals missed by 0.4 eV per atom on average, and a compound carries its elements' errors in proportion.", "The states at the Fermi level are averaged over about 0.1 eV.", "A label such as Rh1 counts that element's sites, in the structure's order.", "Our list of phases has no other structure of this formula, so none was compared.", "r²SCAN puts the magnetic metals Cr, Fe and Co too low in energy beside many of their compounds, so one that has been made can seem unstable, most of all where that element is among its competing phases. In our tests, the formation energies of CoSb, Co₂P, Zr₂Co, HfCo₂, FeGe, FeSi and Cr₃Si lay about 0.1 to 0.2 eV per atom above measured ones, but those of Pt's alloys with Cr or Fe (CrPt₃, FePt, FePt₃ and Fe₃Pt) lay about as far below.", "r²SCAN can give a metal moments that are too large, or that the real one lacks, and can choose the wrong order."], "values": {"formation_energy_eV_per_atom": -0.705, "energy_above_hull_meV_per_atom": 12, "cohesive_energy_eV_per_atom": 5.2, "band_gap_eV": 0.0, "states_at_fermi_level_per_eV_per_atom": 0.47, "unenhanced_sommerfeld_coefficient_mJ_per_K2_per_mol_of_atoms": 1.11, "density_g_per_cm3": 7.26, "volume_Å3_per_atom": 13.57, "magnetic_order": "antiferromagnetic", "kind_of_order_is_decided_in_this_method": true, "net_moment_μB_per_formula_unit": 0.0, "dimensions_of_bonding": 3, "is_polar": false, "nearest_neighbours_Å": {"Ti–Fe": 2.57, "Ti–Rh": 2.57, "Fe–Al": 2.6, "Rh–Al": 2.6, "Cu–Al": 2.61}, "neighbours": {"Ti": "2 Fe at 2.57 Å, 4 Rh (2 at 2.57 and 2 at 2.63 Å), 2 Cu at 2.63 Å and 6 Al (1 at 2.96, 4 at 3.00 and 1 at 3.08 Å)", "Fe": "4 Ti at 2.57 Å, 4 Al at 2.60 Å and 6 Rh (4 at 3.00 and 2 at 3.02 Å)", "Rh1": "4 Ti at 2.57 Å, 4 Al at 2.60 Å, 4 Fe at 3.00 Å and 2 Cu at 3.02 Å", "Rh2": "4 Al at 2.61 Å, 4 Ti at 2.63 Å, 4 Cu at 3.00 Å and 2 Fe at 3.02 Å", "Cu": "4 Al at 2.61 Å, 4 Ti at 2.63 Å and 6 Rh (4 at 3.00 and 2 at 3.02 Å)", "Al": "2 Fe at 2.60 Å, 4 Rh (2 at 2.60 and 2 at 2.61 Å), 2 Cu at 2.61 Å and 6 Ti (1 at 2.96, 4 at 3.00 and 1 at 3.08 Å)"}, "lowest_mixture_of_other_formulas": [{"formula": "TiFeRhAl", "space_group": "F-43m", "share_of_atoms": 0.5, "formation_energy_eV_per_atom": -0.727, "structure_is_from": "Alexandria"}, {"formula": "Cu2TiAl", "space_group": "Fm-3m", "share_of_atoms": 0.25, "formation_energy_eV_per_atom": -0.337, "structure_is_from": "the Materials Project"}, {"formula": "Rh2TiAl", "space_group": "I4/mmm", "share_of_atoms": 0.25, "formation_energy_eV_per_atom": -1.077, "structure_is_from": "OQMD"}], "energy_above_that_mixture_meV_per_atom": 12}, "structure": {"cell": {"a": 4.24, "c": 6.038}, "sites": [["Ti", "2g", 0, 0.5, 0.2414], ["Fe", "1a", 0, 0, 0], ["Rh", "1b", 0.5, 0.5, 0], ["Rh", "1d", 0, 0, 0.5], ["Cu", "1c", 0.5, 0.5, 0.5], ["Al", "2g", 0, 0.5, 0.7509]], "relaxed_in": "r²SCAN", "before_relaxation": {"source": "a calculated one from the Open Quantum Materials Database", "space_group": "P-4m2", "cell": {"a": 4.248, "c": 6.042}, "sites": [["Ti", "2g", 0, 0.5, 0.2433], ["Fe", "1a", 0, 0, 0], ["Rh", "1b", 0.5, 0.5, 0], ["Rh", "1d", 0, 0, 0.5], ["Cu", "1c", 0.5, 0.5, 0.5], ["Al", "2g", 0, 0.5, 0.7489]]}}, "notes_on_the_results": {"notes": ["The formation energy is relative to ω-Ti (lower in r²SCAN than its usual form), ferromagnetic bcc Fe, fcc Rh, fcc Cu and fcc Al."]}, "run_times": {"relaxation_and_ground_state": ["The learned potential PET-OMat, first guess at the structure, which DFT may not use (8 atoms): 8 s on 4 vCPUs (AMD EPYC).", "r²SCAN single point, 13 runs: from 9 s (8 atoms, 392 k-points, light settings) to 53 s (8 atoms, 810 k-points, spin-polarised) on 4 vCPUs (AMD EPYC), summing to 6.5 min.", "r²SCAN single point, 9 runs (spin-polarised): from 12 s (16 atoms, 196 k-points, light settings) to 37 s (16 atoms, 432 k-points) on 16 vCPUs (AMD EPYC), summing to 3.9 min.", "r²SCAN relaxation, 9 runs (spin-polarised): from 17 s (8 atoms, 384 k-points, 5 steps) to 70 s (16 atoms, 180 k-points, 5 steps) on 16 vCPUs (AMD EPYC), summing to 5.0 min.", "r²SCAN single point, 3 runs (8 atoms, spin-polarised, light settings): from 40 s (392 k-points) to 55 s (512 k-points) on 4 vCPUs (AMD EPYC), summing to 2.4 min.", "r²SCAN single point with band energies (16 atoms, 400 k-points, bands at 123 k-points, spin-polarised): 49 s on 16 vCPUs (AMD EPYC).", "Together these used 3.2 vCPU-hours."]}}